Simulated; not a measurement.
{"formula": "BaSc2O(BO3)2", "space_group": "R32", "property": "piezoelectric response", "method": {"name": "r²SCAN, from the Berry phases and stresses of strained cells, the Born charges and the vibrations at Γ, at 0 K", "program": "dft", "known_error": "In our tests of r²SCAN on three crystals like wurtzite, d₃₃ was 2 to 20% from the measured one, and a soft crystal's coefficients, or those whose electrons' and atoms' parts largely cancel, can be much further off."}, "notes": ["The coefficients are the independent ones of one domain, in Voigt's notation, with x along a and y in the plane of a and b. e is for a held strain, and d for a free crystal. Both change sign in the inverted crystal.", "The remaining notes are on the crystal's structure and ground state.", "The gap in r²SCAN is typically 20 to 30% too narrow, by our tests."], "caution": "Some of these results are doubtful; see the notes after them.", "structure": {"cell": {"a": 5.264, "c": 26.595}, "sites": [["Ba", "3a", 0, 0, 0], ["Sc", "6c", 0, 0, 0.4289], ["B", "6c", 0, 0, 0.27], ["O", "3b", 0, 0, 0.5], ["O", "18f", 0.0475, 0.441, 0.9379]], "relaxed_in": "r²SCAN", "starting_structure": "a calculated one from the Open Quantum Materials Database"}, "values": {"largest_longitudinal_e_C_per_m2": 0.29, "largest_longitudinal_d_pC_per_N": 4.9, "largest_shear_d_pC_per_N": 16.8, "size_of_hydrostatic_d_pC_per_N": 0.0, "largest_longitudinal_g_mV_m_per_N": 78.9, "largest_thickness_coupling_k2_percent": 1.2, "largest_shear_thickness_coupling_k2_percent": 4.9, "largest_clamped_film_e31f_C_per_m2": 0.46, "largest_harvesting_figure_GPa": 3.5, "e_C_per_m2": {"e11": 0.29, "e14": -0.09}, "d_pC_per_N": {"d11": 4.9, "d14": -15.4}, "elastic_constants_GPa": {"C11": 118, "C12": 54.1, "C13": 59.9, "C33": 102, "C44": 7.0, "C14": 1.5}}, "ground_state": {"method": "r²SCAN", "program": "dft", "energy_above_hull_meV_per_atom": 137, "magnetic_order": "none"}, "notes_on_the_results": {"notes": ["The longitudinal e is largest in size along a, at +0.29 C/m². Of that, −0.28 comes from the electrons with the atoms held, and +0.57 from the atoms' shifts.", "A plate's most nearly longitudinal thickness vibration has a coupling k² of up to 1.2%, with the plate's normal along a. Along it, the static permittivity with the cell held is 6.5, and the stiffness against stretching is 118 GPa. A shear thickness vibration's k² is up to 4.9%, with the normal along (x, y, z) = (0.00, −0.96, 0.30). Its motion is along (x, y, z) = (1.00, 0.00, 0.00), with an e of 0.29 C/m² in size and a stiffness at zero field of 29.0 GPa. The static permittivity along that normal is 6.5.", "In a film that its substrate holds in the plane, the transverse coefficient e₃₁,f, which is the charge on its faces for a stretch in the plane, is up to 0.46 C/m² in size, with the film's normal along a. With that normal, e₃₁,f is −0.46 C/m² for a stretch along (x, y, z) = (0.00, 0.95, 0.30), against −0.12 for one across that. Of the −0.46, +0.40 comes from the electrons with the atoms held, and −0.86 from the atoms' shifts. The harvesting figure e₃₁,f²/ε is up to 3.5 GPa, with the normal along a, where the film's relative permittivity is 6.6.", "In size, the largest longitudinal d is 4.9 pC/N, along a. The largest voltage coefficient g of a plate with electrodes on its faces, which is d over the free crystal's permittivity, both along its normal, is 78.9 mV m/N, along a. The largest shear coefficient of any cut is 16.8 pC/N in size, with the field along (x, y, z) = (0.00, 0.96, 0.28), and the shear in the plane normal to the field. The crystal isn't polar, so an equal pressure on all sides gives no polarisation.", "The lowest vibration at Γ, at 29 cm⁻¹, is too near zero to tell whether the crystal would distort."]}, "run_times": {"this_property": ["r²SCAN DFPT Γ-point phonons, permittivity and Born charges with their ground state (12 atoms, 49 k-points, further k-points of its own for the field's response): 34 s on 16 vCPUs (Intel Xeon).", "r²SCAN single point with Berry-phase polarisation, 5 runs (12 atoms, 5×5×5 k-mesh): 13 to 34 s each on 4 vCPUs (Intel Xeon), summing to 2.4 min.", "Together these used 19 vCPU-minutes."]}}